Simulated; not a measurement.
{"formula": "NaGaSiS4", "space_group": "Cmcm", "property": "spin–orbit splittings at the band edges", "method": {"name": "r²SCAN with spin–orbit coupling", "program": "dft", "known_error": "In our tests on 11 semiconductors with no atom heavier than tellurium, r²SCAN's split-off energies were typically 5% under the measured ones (in Carrier and Wei, arXiv:cond-mat/0403409), while its gaps are usually too narrow, and its spin splittings have had only one test against measurement (Sakano et al., arXiv:1205.3005)."}, "notes": ["The bands, and so the gap, were made self-consistent with spin–orbit coupling, with no atom moved.", "The crystal has an inversion, which with time reversal keeps every level twofold, so no band's spins are split.", "Coordinates of k are in the reciprocal axes of the conventional cell.", "The remaining notes are on the crystal's structure and ground state.", "The gap in r²SCAN is typically 20 to 30% too narrow, by our tests."], "values": {"r²SCAN_gap_without_the_coupling_eV": 2.28, "r²SCAN_gap_with_the_coupling_eV": 2.28, "valence_top_at": "zone-boundary point k = (0, 1, 0)", "conduction_bottom_at": "Γ", "valence_spin_splitting_meV": 0, "valence_spin_splitting_coefficient_α_eV_Å": 0, "conduction_spin_splitting_meV": 0, "conduction_spin_splitting_coefficient_α_eV_Å": 0}, "structure": {"cell": {"a": 7.732, "b": 11.374, "c": 7.089}, "sites": [["Na", "4a", 0, 0, 0], ["Ga", "4c", 0, 0.3692, 0.25], ["Si", "4c", 0, 0.6325, 0.25], ["S", "8f", 0, 0.2523, 0.5124], ["S", "8g", 0.2112, 0.5111, 0.25]], "relaxed_in": "r²SCAN", "starting_structure": "a calculated one from the Alexandria database"}, "ground_state": {"method": "r²SCAN", "program": "dft", "energy_above_hull_meV_per_atom": 40, "magnetic_order": "none"}, "notes_on_the_results": {"notes": ["Without the coupling, neither edge is a threefold level that lies clear of the other bands, so no split-off energy is given."]}, "run_times": {"this_property": ["r²SCAN+SOC single point with band energies (14 atoms, 36 k-points, with a search for the band edges over many further k-points): 9 s on 16 vCPUs (Intel Xeon)."]}}